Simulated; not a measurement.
{"formula": "Mn15Si26", "space_group": "Fddd", "property": "a calculation that gave no result", "of": "the band gap in LAK, TASK, mTASK or HLE17, semilocal stand-ins for a hybrid", "method": {"name": "a meta-GGA made for gaps, starting from the crystal as relaxed in r²SCAN", "program": "VASP 6.6.1", "settings": {"functional": "mTASK"}, "in_general": "Each meta-GGA is self-consistent on the ground state's structure and magnetic order, without spin–orbit coupling. Against measured gaps, our mean signed errors for s–p semiconductors and for insulators over 4.5 eV were: TASK +0.1 and −0.5 eV, mTASK +0.4 and +0.5, LAK −0.2 and −2.4, HLE17 −0.3 and −1.7, and r²SCAN −0.6 and −2.5. All were low for oxides with empty d shells, and TASK averaged −0.7 in oxides and fluorides. VASP gives the levels, and our own scripts find the band edges. Any check in GPAW calls Libxc through a wrapper of our own for LAK and HLE17, and makes some of its PAW files afresh."}, "notes": ["Its times may leave out other runs that it had begun."], "structure": {"origin_choice": 2, "cell": {"a": 7.686, "b": 7.747, "c": 64.468}, "sites": [["Mn", "8a", 0.125, 0.125, 0.125], ["Mn", "16g", 0.125, 0.125, 0.058], ["Mn", "16g", 0.125, 0.125, 0.2578], ["Mn", "16g", 0.125, 0.125, 0.3252], ["Mn", "16g", 0.125, 0.125, 0.3899], ["Mn", "16g", 0.125, 0.125, 0.4595], ["Mn", "16g", 0.125, 0.125, 0.5236], ["Mn", "16g", 0.125, 0.125, 0.5927], ["Si", "16f", 0.125, 0.4634, 0.125], ["Si", "32h", 0.042, 0.3704, 0.0089], ["Si", "32h", 0.0473, 0.3605, 0.2771], ["Si", "32h", 0.0581, 0.3469, 0.546], ["Si", "32h", 0.0768, 0.3273, 0.8166], ["Si", "32h", 0.0973, 0.3048, 0.0876], ["Si", "32h", 0.114, 0.2926, 0.3564]], "relaxed_in": "r²SCAN", "starting_structure": "a measured one from the Crystallography Open Database"}, "notes_on_the_results": {"notes": ["It was stopped before it finished."]}, "run_times": {"this_calculation": ["VASP, mTASK ground state and band-edge search, including its r²SCAN start, unfinished (82 atoms, 35 k-points, spin-polarised): 13 h on 60 vCPUs (AMD EPYC)."]}}